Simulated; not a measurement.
{"formula": "Mn(CO3)2", "space_group": "P2_1/c", "property": "orbital make-up of the electronic states", "method": {"name": "r²SCAN+U (U = 1.7 eV on Mn), with Löwdin's projections of the states", "program": "our DFT code", "known_error": "In our tests on eleven compounds of Cr to Ni, VASP's U, which acts on other orbitals than our DFT code's, gave the d states 1 to 9 points more of the valence edge, in one made the lowest empty state another band's, and moved the d states' centre up by up to 0.4 eV and the anion's p down by up to 0.6 in the five where those were compared, while another choice of orbitals often changes a share by 10 to 60% of itself."}, "notes": ["Our DFT code projects the states on free atoms' orbitals, made orthogonal by Löwdin's method, and our own script averages over energy, so counts and shares are approximate.", "A shell's centre is the mean energy of the middle 80% of its filled states, over all its element's atoms, and its marks are the means around their 10% and 90% points. Its count includes its share of the bonds, so a formally empty shell has one too.", "What a shell has below the lowest energy that is counted, as in the 2s bands of N, O and F, is left out, so its count can be short.", "Energies are from the valence-band top, and states are counted down to −12 eV. A shell may have gaps between its marks, so its centre is a mean and needn't be a level. Weight in a distant band can pull a mark far out, and the centre too.", "The U lowers the filled states of the shell that it acts on and raises the empty ones, so these figures depend on its size.", "The shares of the highest filled and the lowest empty state are means over any states that are degenerate with them. Those within 0.3 eV can differ, since a flatter band nearby can outweigh that state.", "The rest of the states lies in shells that aren't named, such as most elements' outer s, or in no orbital, as between the atoms. Most metals' empty p shells aren't projected on, so their neighbours' counts and shares take in part of that weight.", "The remaining notes are on the crystal's structure and ground state.", "In our tests on oxides, the gap in r²SCAN with a U missed measured ones by 0.5 eV on average, and was about as often too wide as too narrow.", "r²SCAN+U can choose the wrong magnetic order, or give one to a crystal that really has none."], "values": {"filled_shells": {"Mn 3d": {"electrons_per_atom": 4.8, "centre_eV": -4.11, "lower_mark_eV": -7.5, "upper_mark_eV": -1.4}, "C 2p": {"electrons_per_atom": 1.4, "centre_eV": -6.11, "lower_mark_eV": -7.5, "upper_mark_eV": -3.9}, "O 2p": {"electrons_per_atom": 4.7, "centre_eV": -3.4, "lower_mark_eV": -7.9, "upper_mark_eV": -0.7}}, "shares_within_0.3_eV_of_the_valence_band_top_percent": {"O 2p": 93, "Mn 3d": 5, "the rest": 2}, "shares_within_0.3_eV_of_the_conduction_band_bottom_percent": {"Mn 3d": 50, "O 2p": 40, "C 2p": 2, "the rest": 7}, "shares_of_the_highest_filled_state_percent": {"O 2p": 96, "Mn 3d": 3, "the rest": 1}, "shares_of_the_lowest_empty_state_percent": {"Mn 3d": 53, "O 2p": 37, "C 2p": 3, "the rest": 7}, "other_spins_edge_below_the_valence_band_top_eV": 0.04, "other_spins_edge_above_the_conduction_band_bottom_eV": 0.72, "top_and_bottom_have_opposite_spins": false}, "structure": {"cell": {"a": 4.507, "b": 5.295, "c": 8.779, "beta": 120.33}, "sites": [["Mn", "2a", 0, 0, 0], ["C", "4e", 0.3509, 0.2444, 0.3473], ["O", "4e", 0.0764, 0.2696, 0.3541], ["O", "4e", 0.354, 0.7096, 0.5161], ["O", "4e", 0.3409, 0.1628, 0.208]], "relaxed_in": "r²SCAN+U (U = 1.7 eV on Mn)", "starting_structure": "a calculated one from the Open Quantum Materials Database"}, "ground_state": {"method": "r²SCAN+U", "program": "our DFT code", "energy_above_hull_meV_per_atom": 50, "magnetic_order": "ferromagnetic"}, "run_times": {"this_property": ["Our DFT code, r²SCAN+U single point with density of states (18 atoms, 120 k-points, 1,056-point k-mesh for the density of states, spin-polarised): 68 s on 16 vCPUs (AMD EPYC)."]}}